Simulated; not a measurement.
{"property": "capture of carriers at a defect's level", "host": "α-quartz SiO₂", "formula": "SiO2", "space_group": "P3_221", "defect": "C on a site of O", "symbol": "C_O", "level": "(+1/0)", "method": "Every value is calculated by DFT, and not measured, in our plane-wave PAW DFT code. Each is under its method's name: the screened hybrid HSE06; DD-r²SCAN, which is r²SCAN with a share of 1/ε∞ = 0.417 of unscreened exact exchange; the middle-range hybrid HISS; or plain r²SCAN, whose gap is too narrow. The cell has 144 sites, on r²SCAN's lattice, with one mean-value k-point and smooth cutoffs centred on 510 eV (HSE06 and HISS) and 540 eV (DD-r²SCAN and r²SCAN). Each charge's start came from a search of many sites, shapes and spins in r²SCAN and HSE06, on an earlier build. HSE06 relaxed those starts. To find two states that a downhill path joins, one charge's structure is then given the other charge and relaxed. Each method relaxed both states at those spins, and followed each along the line through the minima, with closed shells kept unpolarised. Lower electronic states were searched for at both minima's structures, and not at the other points. The points take a looser SCF tolerance than the default, which moved a test's energy by under 0.2 meV. Where the carrier leaves its orbital on the defect, the difference of the two curves is extended as a straight line. Levels have Kumagai and Oba's correction (Phys. Rev. B 89, 195205), and count from that method's own band edges. The ions beyond the cell are added, as a second vibration that a point charge displaces, to the relaxation energies, Huang–Rhys factors, light, barriers and cross-sections. Cross-sections follow Alkauskas, Yan and Van de Walle (Phys. Rev. B 90, 075202), on each method's anharmonic curves. All take HSE06's electron–phonon coupling with the bands within 26 meV of the edge, uncorrected for the cell's charge, and a point charge's Sommerfeld factor at HSE06's harmonic mean mass. That analysis is by our own code. There is no spin–orbit coupling, dispersion term, vibrational entropy or narrowing of the gap by vibrations.", "lab_check": {"result": "This kind missed most of the marks that were set before it was compared with measurements. Only its levels passed. The figures are HSE06's, mostly for Si, Ge and GaN, and no gate oxide or silicon nitride was checked.", "levels": "Passed in HSE06 and DD-r²SCAN, and missed in the other two. 55 of 57 were found, and missed by 0.13 eV on average (10% of the gap), and by up to 0.67. DD-r²SCAN's missed by 0.13, HISS's by 0.18 and r²SCAN's by 0.28. Differences within a host missed by 0.14 eV, which is 90% of their mean size, though those over 0.2 eV had the right sign in 93% of pairs. The only three in oxides (Ga₂O₃ and ZnO) were all about 0.4 eV too shallow (34 to 71% of their depth). HSE06's gaps of GaN and AlN are 8% too narrow, and the other hybrids' 5 to 16% too wide. Oxides' gaps may be further off.", "relaxation_energies": "Missed. 20 were too large by 0.17 eV on average (53% of the measured mean), as an offset and not a factor, and the other hybrids' were larger still. In GaN about 0.07 eV of that comes from how the measured ones are defined. Changes within a host were good to 28%, and those over 0.1 eV had the right sign in 96% of pairs. Ten phonon energies were 37% too low, largely as they leave out the ions beyond the cell.", "light": "Missed. All 16 energies were too low, by 0.45 eV on average (17%; DD-r²SCAN's missed by 12% and HISS's by 11%) and by up to 1.3 in ZnO, though changes over 0.2 eV within a host all had the right sign. Ten widths in GaN were within 11% on average, but their order was unreliable.", "cross_sections": "Missed badly. 30 of 44 got a value. The 16 that release under three times their relaxation energy were off by a median factor of 10, and by up to 10⁵. The other 14 were off by a median factor of about 6,000, and by up to 10¹⁰ or more, nearly all too low, as were all 7 at attractive centres.", "barriers": "Missed. The cross-sections' own had a value for only 11, which missed by 0.02 eV on average, or as much as their size. Of the 16 classical barriers on the curves, 8 were under 0.1 eV, and the rest were 0.12 to 2.3 eV. So a high barrier or a small cross-section here doesn't show that the real capture is slow."}, "known_error": "A random sample, of 69 levels of 25 defects, was repeated in HSE06 in a cell about twice as large, at one k-point. In gaps over 2 eV the levels moved by 0.3% of the gap on average, the relaxation energies by 1.5% of their mean and the barriers by 5% of theirs. In narrower gaps those were 1.3%, 7% and 27%, the last mostly in a few cases. Cross-sections typically moved under twofold, but at worst by over 10⁵ (in Ge). By the later, fuller set of those repeats, about one in nine distances between the minima, and one in seven Huang–Rhys factors, moved by 10% or more. Searching 26 crossings in all coordinates changed their barriers by about 20% of their mean, and lowered 5 by over 0.1 eV. In a small cell, VASP's HSE06 repeated 172 sums of the two relaxation energies to 0.3% of their mean in the wider gaps, and to 0.5% in the narrower. In one more it ended in another electronic state, and was 55% higher. A barrier that rests on an extended curve is rough. Searching 61 defects again, with three times the random moves, found a lower state at 7 of their 183 stable charges (4%).", "definitions": "Q is the mass-weighted distance along the straight line from the higher charge's minimum (x = 0) to the lower's (x = 1). A charge's relaxation energy is its energy at the other's structure above its own minimum. Its phonon energy is from the cell's curvature along Q about that minimum, and its Huang–Rhys factor counts the phonons in its relaxation. A barrier on the curves is the least classical energy at which the two states meet, with the carrier at its band's edge. Tunnelling or a crossing off the line can make a real activation energy far lower, and a repulsive centre's field adds to it. Marcus's is (released − λ)²/4λ, for the mean relaxation energy λ, where the two are within twofold. A capture is inverted if it releases more than the final charge's relaxation energy. Light's energies are vertical ones, between the level and that band's edge. They're given where they lie in the gap and both charges keep the carrier on the defect, and don't show that it glows. A width is at half height, for a Gaussian. It takes one vibration along the line for all those in the cell, and so is narrower than they would give wherever soft and stiff ones both take part. A cross-section is for direct capture by many phonons alone, into one final structure, and is the coefficient over √(3kT/m), with the density-of-states mass. It leaves out capture through excited or hydrogen-like states, other vibrations, Auger capture and light, so a real one can be far larger. The carrier is taken to be in its band, though many oxides trap holes by themselves. A host's atom between the sites, with an empty site beside it, has sometimes just swung aside by about 1 Å, with its bonds whole. A small v is a vacancy.", "notes_with_values_in_HSE06_unless_they_name_another_method": ["Some of these results are doubtful; see the notes after them."], "band_gap_eV": {"HSE06": 7.82, "DD-r²SCAN": 10.58, "HISS": 8.97, "r²SCAN": 6.61}, "level_above_valence_band_eV": {"HSE06": 1.41, "DD-r²SCAN": 2.88, "HISS": 1.97, "r²SCAN": 0.62}, "distance_between_the_minima_u½Å": {"HSE06": 2.21, "DD-r²SCAN": 2.11, "HISS": 2.1, "r²SCAN": 2.18}, "longest_move_of_an_atom_Å": {"HSE06": 0.23, "DD-r²SCAN": 0.21, "HISS": 0.21, "r²SCAN": 0.22}, "part_of_each_relaxation_energy_from_ions_beyond_the_cell_eV": 0.33, "states": [{"charge": 1, "net_spin_μB": 1, "structure_in_HSE06": "One C lies on a 2-fold site of O, with 2 Si at 1.87 to 1.88 Å.", "relaxation_is_a_rough_one_from_an_extended_curve_in": "r²SCAN", "relaxation_energy_eV": {"HSE06": 1.08, "DD-r²SCAN": 1.24, "HISS": 1.22, "r²SCAN": 0.9}, "phonon_energy_meV": {"HSE06": 36, "DD-r²SCAN": 40, "HISS": 40, "r²SCAN": 32}, "Huang_Rhys_factor": {"HSE06": 24.0, "DD-r²SCAN": 25.0, "HISS": 25.0, "r²SCAN": 20.0}}, {"charge": 0, "net_spin_μB": 2, "structure_in_HSE06": "One C lies on a 2-fold site of O, with 2 Si at 1.79 Å.", "relaxation_energy_eV": {"HSE06": 1.26, "DD-r²SCAN": 1.36, "HISS": 1.34, "r²SCAN": 1.12}, "phonon_energy_meV": {"HSE06": 41, "DD-r²SCAN": 46, "HISS": 46, "r²SCAN": 38}, "Huang_Rhys_factor": {"HSE06": 25.0, "DD-r²SCAN": 25.0, "HISS": 25.0, "r²SCAN": 23.0}}], "electron_capture": {"reaction": "C_O(+1) + e⁻ → C_O(0)", "centre": "attractive", "energy_released_eV": {"HSE06": 6.41, "DD-r²SCAN": 7.7, "HISS": 7.0, "r²SCAN": 5.99}, "barrier_on_the_curves_eV": {"HSE06": "over 2.5", "DD-r²SCAN": "over 2.5", "HISS": "over 2.5", "r²SCAN": "over 2.5"}, "Marcus's_barrier_eV": {"HSE06": "over 2.5", "DD-r²SCAN": "over 2.5", "HISS": "over 2.5", "r²SCAN": "over 2.5"}, "emitted_light_eV": {"HSE06": 5.15, "DD-r²SCAN": 6.34, "HISS": 5.66, "r²SCAN": 4.87}, "its_width_at_0_K_eV": {"HSE06": 0.67, "DD-r²SCAN": 0.69, "HISS": 0.69, "r²SCAN": 0.64}, "absorbed_light_that_frees_the_carrier_eV": {"HSE06": 7.49, "DD-r²SCAN": 8.94, "HISS": 8.22}, "doubts_on_the_cross_section": "In HSE06 the capture releases over three times its relaxation energy, where one vibration gives far too little, and other routes usually take over. An attractive centre often captures much faster through its hydrogen-like states.", "direct_multiphonon_cross_section_at_300_K_cm²": {"HSE06": "under 1e-24", "DD-r²SCAN": "under 1e-24", "HISS": "under 1e-24", "r²SCAN": "under 1e-24"}, "in_HSE06": {"coupling_eV_per_u½Å": 0.014, "coupling_taken_at": "C_O(0)", "Sommerfeld_factor_at_300_K": 25.0}}, "hole_capture": {"reaction": "C_O(0) + h⁺ → C_O(+1)", "centre": "neutral", "energy_released_eV": {"HSE06": 1.41, "DD-r²SCAN": 2.88, "HISS": 1.97, "r²SCAN": 0.62}, "barrier_rests_on_an_extended_curve_in": "r²SCAN", "barrier_on_the_curves_eV": {"HSE06": 0.03, "r²SCAN": 0.03}, "Marcus's_barrier_eV": {"HSE06": 0.01, "DD-r²SCAN": 0.48, "HISS": 0.09, "r²SCAN": 0.04}, "emitted_light_eV": {"HSE06": 0.33, "DD-r²SCAN": 1.64, "HISS": 0.75}, "its_width_at_0_K_eV": {"DD-r²SCAN": 0.65}, "absorbed_light_that_frees_the_carrier_eV": {"HSE06": 2.67, "DD-r²SCAN": 4.24, "HISS": 3.32, "r²SCAN": 1.74}, "direct_multiphonon_cross_section_at_300_K_cm²": {"HSE06": 1.8e-16, "DD-r²SCAN": 8.1e-21, "HISS": 2.1e-17, "r²SCAN": 1.8e-16}, "its_range_among_the_hybrids_in_decades": 4.3, "in_HSE06": {"coupling_eV_per_u½Å": 0.0039, "coupling_taken_at": "C_O(+1)", "Sommerfeld_factor_at_300_K": 1.0, "coefficient_at_300_K_cm³_per_s": 1e-09, "cross_section_cm²": {"150 K": 2.4e-16, "450 K": 1.6e-16}, "its_activation_energy_near_300_K_eV": -0.01}}, "agreement_between_methods": {"the_level_lies": {"in the gap's lower half": "HSE06, DD-r²SCAN, HISS and r²SCAN"}, "the_lower_barrier_on_the_curves_is": {"the hole's": "HSE06, DD-r²SCAN, HISS and r²SCAN"}, "the_electron's_capture_is": {"inverted": "HSE06, DD-r²SCAN, HISS and r²SCAN"}, "the_hole's_capture_is": {"inverted": "HSE06, DD-r²SCAN and HISS", "not inverted": "r²SCAN"}, "range_of_λ_among_the_hybrids_as_percent_of_its_mean": 10}, "atoms_in_HSE06": {"orbital_that_takes_the_carrier": "By Löwdin's projections at x = 0.5 and one k-point, which can make like atoms differ, it has 78% on C1 (mostly p) and 5% on O1 (mostly p), and 0% on the half of the atoms that is furthest from the defect.", "bonds_and_near_distances_that_change_most_Å_from_+1_to_0": ["Si2–C1 1.878 → 1.794", "Si1–C1 1.867 → 1.791", "Si3–O2 1.638 → 1.604", "Si2–O4 1.584 → 1.614", "Si1–O5 1.579 → 1.607", "O3–Si2 1.587 → 1.615"], "columns": "atom | place at x = 0, in Å from the defect's middle | move to x = 1, in Å | moments at x = 0 and 1, in μB | Bader charges likewise", "nearest_atoms": ["C1 | 0.00 0.00 0.00 | 0.04 0.01 0.05 | 0.77 1.42 | -0.89 -1.52", "Si1 | -1.69 0.22 0.77 | 0.11 0.05 0.01 | 0.06 0.17 | 3.29 3.27", "Si2 | 1.24 0.63 -1.27 | -0.06 -0.06 0.05 | 0.06 0.16 | 3.29 3.27", "O1 | -1.30 1.33 1.84 | -0.19 0.05 0.12 | 0.00 0.03 | -1.62 -1.67", "O2 | 1.13 -0.59 -2.29 | 0.07 0.06 -0.11 | 0.00 0.02 | -1.63 -1.68", "O3 | 0.62 1.97 -1.84 | 0.01 -0.02 0.01 | 0.04 0.04 | -1.65 -1.67", "O4 | 2.60 0.85 -0.49 | 0.04 -0.05 -0.09 | 0.00 0.02 | -1.66 -1.67", "O5 | -2.17 -1.15 1.39 | 0.01 0.04 -0.02 | 0.01 0.01 | -1.67 -1.68", "Si3 | 2.04 -1.79 -2.95 | 0.02 0.03 -0.03 | 0.00 0.00 | 3.35 3.35"]}, "curves_in_HSE06": {"columns": "x | Q in u½Å | the cell's energy in eV above its own minimum, of C_O(+1) | of C_O(0). Brackets mark a point that the curve leaves out, as one charge's electrons are changing their state there or before it, and a dash one that wasn't obtained.", "points": ["-1.86 | -4.10 | 2.604 | 6.962", "-1.37 | -3.02 | 1.404 | 4.870", "-0.90 | -1.99 | 0.602 | 3.189", "-0.43 | -0.96 | 0.139 | 1.857", "0.00 | 0.00 | 0.000 | 0.927", "0.25 | 0.55 | 0.046 | 0.530", "0.50 | 1.10 | 0.186 | 0.240", "0.75 | 1.66 | 0.421 | 0.061", "1.00 | 2.21 | 0.753 | 0.000", "1.38 | 3.05 | 1.433 | 0.147", "1.76 | 3.90 | (2.216) | 0.608", "2.15 | 4.75 | – | 1.405", "2.55 | 5.64 | – | 2.601"]}, "host_crystal": {"primitive_cell_Å": ["4.9192 0.0000 0.0000", "-2.4596 4.2602 0.0000", "0.0000 0.0000 5.4160"], "supercell_matrix": [[-2, 1, 0], [-2, -3, 0], [2, 1, 2]], "nearest_image_Å": 13, "means_over_directions_in_r²SCAN": {"optical_permittivity": 2.4, "static_permittivity": 4.5, "mean_longitudinal_optical_phonon_meV": 124}, "masses_of_one_band_and_valley_in_HSE06": {"electron": {"density_of_states": 0.49, "harmonic_mean": 0.49}, "hole": {"density_of_states": 4.2, "harmonic_mean": 3.0}}}, "notes_on_the_results": {"notes_with_values_in_HSE06_unless_they_name_another_method": ["This C_O(+1) lies 0.29 eV above the lowest that was found at that charge, and so is metastable. The level between the two charges' lowest states is at 1.70 eV from the valence band's edge.", "C_O(+1) is never the lowest charge (a negative U), by at least 0.27 eV: +2 and 0 are equal at 1.98 eV from the valence band's edge.", "A level that involves a strongly relaxed state can depend on the cell. "]}, "run_times": ["HSE06 relaxation and search for lower electronic states in our DFT code, 4 runs (144 atoms): 18 to 34 s each on one H200.", "HSE06 in our DFT code: both charges' relaxations, the points of both curves, and the searches for lower electronic states (144 atoms): 163 s on one H200.", "HSE06 relaxation of the perfect supercell, and band edges in the primitive cell, in our DFT code (144 atoms): 15 s on one H200.", "HSE06 electron–phonon couplings with the band edges in our DFT code (144 atoms): 130 s on one H200.", "DD-r²SCAN in our DFT code: both charges' relaxations, the points of both curves, and the searches for lower electronic states (144 atoms): 233 s on one H200.", "DD-r²SCAN relaxation of the perfect supercell, and band edges in the primitive cell, in our DFT code (144 atoms): 14 s on one H200.", "HISS in our DFT code: both charges' relaxations, the points of both curves, and the searches for lower electronic states (144 atoms): 291 s on one H200.", "HISS relaxation of the perfect supercell, and band edges in the primitive cell, in our DFT code (144 atoms): 24 s on one H200.", "r²SCAN in our DFT code: both charges' relaxations, the points of both curves, and the searches for lower electronic states (144 atoms): 613 s on 32 vCPUs (AMD EPYC).", "r²SCAN relaxation of the perfect supercell, and band edges in the primitive cell, in our DFT code (144 atoms): 10 s on 32 vCPUs (AMD EPYC)."]}